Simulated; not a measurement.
{"step": "Hf(NH)I* → HfI* + NH*", "face": "HfN(100)", "about": "Part of a network of reactions for the thermal atomic layer deposition of HfN on itself. The slab was cut from the crystal at rev-vdW-DF2's lattice (a = 4.529 Å), and is 6.9 Å thick, with its lowest 50% of atoms held and Hf and N outermost. In rev-vdW-DF2 it had the lowest surface energy of 6 endings with the film's own formula, of 6 low-index faces that aren't polar, each in its smallest cell. In rev-vdW-DF2's tests of this slab with Cl, CO and an adatom, a finer k-mesh than the energies' moved an energy of adsorption by up to 0.02 eV (1.1%), a wider cell (where the site was the same) by 0.01 eV (0.6%), and more held layers by 0.07 eV (3.0%), where the percentages are of those energies' mean size. Its low work function can bring the program's warning of density in the vacuum, but 7.5 Å more vacuum moved the energies of NH₃, NH₂ and Br by at most 0.001 eV (0.1% of their binding). Vibrations are taken on a rigid slab, so by the reduced mass the stretch of a bond to one of its N, other than H's, can be a quarter or more too low.", "method": "Plane-wave PAW DFT in our DFT code. rev-vdW-DF2 made the structures and vibrations, from starts that learned potentials proposed, and r²SCAN+rVV10, optB88-vdW and RPBE are single points on those structures. optB88-vdW is close kin to rev-vdW-DF2, so their agreement shows little, and RPBE has no dispersion, so it binds large fragments too weakly. A star marks what is adsorbed. Each fragment is alone in its cell on a clean face, where a film that grows is crowded and rough. Energies are electronic, with no zero-point energy unless they say so. The slab is Hf40N40, with its lowest 40 atoms held, in a cell of 1.03 nm² by 25 Å, with a dipole correction. Its k-mesh is 2×2 shifted for structures and 3×3 for energies, which are extrapolated from a Gaussian smearing of 0.2 eV. Each energy had a search for lower electronic states. rev-vdW-DF2's also tested for a magnet, and the other methods have spin only where it found one. Wavenumbers are with the slab held still, so by the reduced mass the stretch of a bond to one of its atoms is too low, by up to about half where that atom is much the lighter. Reactants and products are each at their lowest found, and apart, from runs that aren't among those timed here. Atoms count as bonded within 1.22 times the sum of their covalent radii plus 0.1 Å, and hollows of different stacking aren't told apart.", "search": "The learned potential PET-MAD began 18 scans and 40 guesses with the bonds half made, and refined the lowest, which it also tried at 24 other places. Another learned potential climbed from 32 copies of the lowest tops. DFT tried 1 of the lowest paths, and a lower one may exist. Moves between sites and conformers are taken to be faster than the step. One calculator jumped between all these structures, which is the likely cause of any warning on its trajectory's energy.", "known_errors": ["Against 15 barriers of small molecules on Ru, Rh, Ir and NiAl, derived from measurements (three are those of functionals that match molecular beams, one of them RPBE), the mean absolute error was 0.41 eV (46% of the mean size) in rev-vdW-DF2, 0.50 (55%) in r²SCAN+rVV10, 0.35 (39%) in optB88-vdW and 0.16 (18%) in RPBE. On average rev-vdW-DF2 put the 7 from the gas 0.56 eV (77%) too low, the 5 splittings on the surface 0.29 eV (31%) too low and the 3 recombinations 0.28 eV (22%) too high. In rev-vdW-DF2, 29 differences between them of over 0.2 eV (0.87 on average) were 58% off, and 86% had the right sign. So rev-vdW-DF2 missed our pass mark (0.2 eV and 25%, with differences under 50% off and 85% right in sign). RPBE met it. Trends between faces are barely tested. No measured case had a halogen, a precursor or a large ligand, or was on Mo or a silicide.", "In all 26 whole reactions that were checked against tabulated enthalpies (of metal halides, carbonyls and RuO₄), all four methods put the way from the gaseous precursor to the film too far uphill, by a mean 1.6 to 1.9 eV a molecule (47% to 57% of the mean size). Their spread doesn't show this error, and how it's shared among the steps is unknown.", "A random 162 steps were searched again on PET-MAD alone, about three times as hard and from another seed. In rev-vdW-DF2 its top was over 0.1 eV lower (about 14% of a typical barrier) in 24, and that much higher in 11. Only 10 of the lower ones were converged saddles that lead to the products, and those were at most 0.5 eV lower.", "As a test of the program alone, VASP made r²SCAN+rVV10 single points on the same structures for 1099 steps of smaller fragments without spin. Its barriers differed from our DFT code's by a mean 0.004 eV (0.6% of their mean size), and by at most 0.03."], "outcome": "The top is a saddle that was converged on DFT's forces, with a negative curvature along its mode. DFT relaxations from its two sides gave the structures before and after it. Those could stop at 0.05 eV/Å, so either may be a shelf and no true minimum. The saddle's mode hardly changes the reacting Hf–N distance, so it's mainly another motion, such as a turn, a slide or an approach to the slab.", "top_above_the_reactants_eV": {"rev-vdW-DF2": 2.86, "r²SCAN+rVV10": 2.82, "optB88-vdW": 2.79, "RPBE": 2.58, "range": "0.28 eV, 10% of their mean size (0.07 eV without RPBE)"}, "reaction_energy_eV": {"rev-vdW-DF2": 2.39, "r²SCAN+rVV10": 2.26, "optB88-vdW": 2.28, "RPBE": 2.12, "range": "0.27 eV, 12% of their mean size (0.13 eV without RPBE)", "signs": "agree"}, "rates": {"about": "By transition-state theory, at kT/h over the highest in free energy of the top and the two sides, with no tunnelling, diffusion or count of equivalent paths. Where two fragments meet, a constant is per site, and is to be multiplied by both coverages. The adsorbate's atoms vibrate harmonically on a rigid slab, with imaginary modes and those under 50 cm⁻¹ raised to that, which understates the entropy of what is loosely bound.", "°C": [200, 300, 400], "forward": {"rev-vdW-DF2_zero_point_change_to_the_top_eV": 0.0, "rev-vdW-DF2_prefactor_over_the_top_at_300_°C_per_s": "1.4e+12", "log10_rate_constant_per_s": {"rev-vdW-DF2": [-18.4, -13.0, -9.3], "r²SCAN+rVV10": [-17.8, -12.6, -8.9], "optB88-vdW": [-17.6, -12.4, -8.8], "RPBE": [-15.4, -10.6, -7.2], "range": [3.0, 2.4, 2.1], "range_without_RPBE": [0.8, 0.6, 0.5]}}, "backward": {"rev-vdW-DF2_zero_point_change_to_the_top_eV": 0.0, "rev-vdW-DF2_prefactor_over_the_top_at_300_°C_per_s": "4.9e+11", "log10_rate_constant_per_s": {"rev-vdW-DF2": [6.7, 7.5, 8.1], "r²SCAN+rVV10": [5.8, 6.8, 7.5], "optB88-vdW": [6.2, 7.2, 7.8], "RPBE": [6.8, 7.6, 8.2], "range": [1.0, 0.8, 0.7], "range_without_RPBE": [0.9, 0.7, 0.6]}}}, "in_rev-vdW-DF2": {"apart": {"Hf(NH)I*": "Hf to 4 Hf and 1 N; I to 1 Hf; N to 1 Hf", "HfI*": "Hf to 4 Hf and 1 N; I to 1 Hf", "NH*": "N to 1 Hf"}, "along_the_path": {"before": {"eV_against_the_top_on_the_structures_mesh": -2.83, "parting_Hf1–N3_Å": 1.98, "bonded": "Hf to 4 Hf and 1 N; I to 1 Hf; N to 1 Hf"}, "top": {"eV_against_the_top_on_the_structures_mesh": 0.0, "parting_Hf1–N3_Å": 3.8, "bonded": "Hf to 4 Hf and 1 N; N to 2 Hf"}, "after": {"eV_against_the_top_on_the_structures_mesh": -0.01, "parting_Hf1–N3_Å": 3.81, "bonded": "Hf to 4 Hf and 1 N; N to 2 Hf"}}, "at_the_top": {"bonds_to_the_slab_Å": {"Hf1–N(s)": [2.12], "Hf1–Hf(s)": [3.01, 3.12, 3.13, 3.18], "N3–Hf(s)": [2.12, 2.15]}, "own_bonds_Å": {"Hf1–I2": 2.75, "N3–H4": 1.03}, "bader_charge_e": -0.94, "bader_charges_e": {"Hf1": 0.75, "I2": -0.63, "N3": -1.35, "H4": 0.3}, "work_function_eV": {"clean": 2.87, "with_it": 4.22}, "d_band_centre_of_the_bonded_atoms_when_clean_eV": 1.44, "moment_of_the_cell_μB": 0.82, "largest_move_of_a_slab_atom_Å": 0.33, "wavenumbers_cm-1": "13i 9 64 76 117 183 276 301 500 582 718 3293", "structure_Å": "Hf1 0.00 0.00 2.07; I2 1.40 -0.73 4.32; N3 -3.73 0.60 1.67; H4 -3.98 1.36 2.32; Hf(s) 0.84 2.17 -0.02; Hf(s) 1.94 -0.91 -0.05; Hf(s) -2.29 1.11 0.17; Hf(s) -1.16 -1.96 -0.07; N(s) -0.18 0.12 -0.04; Hf(s) -5.12 0.15 0.13"}}, "run_times": ["a search for a fragment's poses with the learned potential PET-MAD (84 atoms): 367 s on 16 vCPUs (AMD EPYC).", "a search for a step's saddles with the learned potential PET-MAD (84 atoms): 932 s on 16 vCPUs (AMD EPYC).", "rev-vdW-DF2 search for a saddle and its ends in our DFT code, with the learned potential PET-MAD choosing the steps (84 atoms): 2,668 s on 16 vCPUs (AMD EPYC).", "rev-vdW-DF2 relaxation of a slab in our DFT code (80 atoms): 41 s on 16 vCPUs (AMD EPYC).", "rev-vdW-DF2 single point on a slab in our DFT code, with a search for lower electronic states, 3 runs (80 to 84 atoms): 50 to 641 s each on 16 vCPUs (AMD EPYC, Intel Xeon).", "r²SCAN+rVV10 single point on a slab in our DFT code, with a search for lower electronic states, 2 runs (80 to 84 atoms): 185 to 1,904 s each on 16 vCPUs (AMD EPYC, Intel Xeon).", "optB88-vdW single point on a slab in our DFT code, with a search for lower electronic states, 2 runs (80 to 84 atoms): 68 to 626 s each on 16 vCPUs (AMD EPYC).", "RPBE single point on a slab in our DFT code, with a search for lower electronic states, 2 runs (80 to 84 atoms): 60 to 1,538 s each on 16 vCPUs (AMD EPYC, Intel Xeon).", "searches for saddles and their ends with a learned potential, and not DFT (84 atoms): 21 s on one shared H100.", "rev-vdW-DF2 force constants of an adsorbate by finite differences in our DFT code (84 atoms): 2,481 s on 16 vCPUs (Intel Xeon)."]}